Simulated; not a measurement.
{"subject": "Segregation of As in place of Si, at charge 0, to the Σ19 (331)[1-10] symmetric tilt boundary of Si (diamond)", "series": ["Guests in place of Si at the Σ19 (331)[1-10] symmetric tilt boundary of Si (diamond), in which the guest or its charge changes", "As in place of Si, at charge 0, at the grain boundaries of Si (diamond), in which the boundary changes"], "method": "Plane-wave PAW r²SCAN, at a cutoff of 390 eV, with no spin–orbit coupling, zero-point energy or entropy. The periodic cell has 156 sites and one guest for every 0.97 nm² of the boundary, 10.2 Å from its images. Its size is fixed, and its second boundary is 16.3 Å away. The learned potential PET-MAD proposed forms at the boundary from 36 starts. r²SCAN relaxed 8 of those forms, mostly the likeliest to be lowest, and then 9 distortions of its lowest. The perfect crystal, in a cell of 216 sites, was searched likewise. Throughout, the perfect crystal included, the guest replaces one Si atom. It may prefer another sort of site, which isn't compared here. A guest beside a vacancy wasn't tried, and a large one may lie lower there. Relaxations ran to 0.015 eV/Å, looser than the program's default, on 5 k-points with a Gaussian smearing of 0.01 eV. Each energy is a single point, with a search for lower electronic states, extrapolated to no smearing. The other cells' meshes are about as dense. The other methods are such single points on r²SCAN's lowest structures, scaled to their own volume of Si: HSE06 (300 eV, lengths × 0.999), DD-PBE0 (300 eV, lengths × 1.0024) and PBEsol (300 eV, lengths × 0.9978). DD-PBE0 is the dielectric-dependent hybrid, with 8.5% of exact exchange, from r²SCAN's ε∞ of the crystal. The hybrids' search is the program's lighter one, without its test of stability. Levels are one-electron energies, averaged over the k-points and counted from the perfect crystal's valence edge in the same method. Up to four near the gap are listed, if they lie in it or have a fifth of their weight near the guest. Neighbours are an element's atoms up to 1.25 times as far as its nearest. A Bader charge is left out where the program warned that the basins are ill-defined. A segregation energy is a form's energy less that of the guest's lowest form in the perfect crystal, so a negative one means that the boundary binds it. For that, the perfect crystal's form was copied to places in the middle of a grain of the same cell and relaxed there, and their mean is the zero. The other methods take one copy, and are corrected by how far that lies from the mean in r²SCAN. Whether the guest would dissolve or precipitate isn't tested.", "known_errors": "In our tests on 11 cases in semiconductors, twice the area moved the lowest segregation energy by 0.02 eV on average (5% of the mean size, and at most 0.15 eV). Harder searches on other potentials found a form over 0.05 eV lower, in the bulk or at the boundary, in none of 20 random cases.", "lab_check": "Too few measurements could be compared to pass or fail our segregation energies in semiconductors. The mean error of r²SCAN was 0.62 eV for 3 enthalpies in polycrystalline Si (52% of their size, with all of ours too weakly bound). The median of three of our higher-energy boundaries stood for a polycrystal.", "clean_boundary": {"method": "r²SCAN", "crystal": "diamond", "sigma": 19, "disorientation_deg": 26.53, "energy_J_m2": 0.342, "excess_volume_A": 0.04, "work_of_separation_J_m2": 3.09, "roomiest_hole_radius_A": 2.69, "roomiest_hole_radius_in_the_bulk_A": 2.36, "repeat_in_coincidence_cells": 1, "found_by": "A search of 798 trials on interatomic potentials, ranked by the learned PET-MAD, varied the grains' slide, the boundary's number of atoms and its repeat, at the crystal's composition. r²SCAN relaxed the lowest candidates, and this is the lowest of those that ended soundly, or the simplest that ties with it."}, "gap_of_the_perfect_crystal_eV": {"r²SCAN": 0.77, "HSE06": 1.13, "DD-PBE0": 0.99, "PBEsol": 0.47}, "doubts": ["Some of these results are doubtful; see the notes after them."], "in_the_perfect_crystal": [{"form": "in place of Si", "note": "An electron or hole lies mostly in the host's states.", "r²SCAN": {"site_without_the_guest": {"neighbours": "4 Si at a mean 2.36 Å", "Voronoi_volume_A3": 20.2}, "guest_to_neighbours_A": {"Si": [2.43, 2.43, 2.43, 2.43]}, "guest_Voronoi_volume_A3": 21.5, "largest_move_of_the_host_A": 0.07, "guest_Bader_charge_e": -1.19, "levels": []}}], "in_a_grains_middle": [{"form": "in place of Si", "note": "An electron or hole lies mostly in the host's states.", "r²SCAN": {"site_without_the_guest": {"neighbours": "4 Si at a mean 2.35 Å", "Voronoi_volume_A3": 20.0}, "guest_to_neighbours_A": {"Si": [2.41, 2.41, 2.43, 2.43]}, "guest_Voronoi_volume_A3": 21.3, "largest_move_of_the_host_A": 0.08, "levels": [], "copies_from_their_mean_eV": [-0.02, -0.02, -0.02, 0.02, 0.02, 0.02]}, "HSE06": {"levels": []}}], "at_the_boundary": [{"form": "in place of Si, 1.6 Å from the plane (the tightest site)", "such_places_per_nm2": 6.19, "note": "An electron or hole lies mostly in the host's states.", "r²SCAN": {"site_without_the_guest": {"neighbours": "4 Si at a mean 2.33 Å", "Voronoi_volume_A3": 19.1}, "guest_to_neighbours_A": {"Si": [2.35, 2.37, 2.42, 2.42]}, "guest_Voronoi_volume_A3": 20.2, "largest_move_of_the_host_A": 0.08, "guest_Bader_charge_e": -1.3, "cell_moment_muB": 0.03, "levels": [], "segregation_energy_eV": -0.22}, "HSE06": {"levels": []}}, {"form": "in place of Si, on the plane", "such_places_per_nm2": 3.1, "note": "An electron or hole lies mostly in the host's states.", "r²SCAN": {"site_without_the_guest": {"neighbours": "4 Si at a mean 2.33 Å", "Voronoi_volume_A3": 19.4}, "guest_to_neighbours_A": {"Si": [2.38, 2.38, 2.41, 2.41]}, "guest_Voronoi_volume_A3": 20.6, "largest_move_of_the_host_A": 0.07, "cell_moment_muB": 0.01, "levels": [], "segregation_energy_eV": -0.18}}, {"form": "in place of Si, 1.2 Å from the plane", "such_places_per_nm2": 6.19, "note": "An electron or hole lies mostly in the host's states.", "r²SCAN": {"site_without_the_guest": {"neighbours": "4 Si at a mean 2.35 Å", "Voronoi_volume_A3": 20.9}, "guest_to_neighbours_A": {"Si": [2.4, 2.41, 2.41, 2.44]}, "guest_Voronoi_volume_A3": 22.2, "largest_move_of_the_host_A": 0.08, "levels": [], "segregation_energy_eV": -0.14}}, {"form": "in place of Si, 3.8 Å from the plane", "such_places_per_nm2": 6.19, "note": "An electron or hole lies mostly in the host's states.", "r²SCAN": {"site_without_the_guest": {"neighbours": "4 Si at a mean 2.33 Å", "Voronoi_volume_A3": 19.6}, "guest_to_neighbours_A": {"Si": [2.35, 2.4, 2.42, 2.42]}, "guest_Voronoi_volume_A3": 20.9, "largest_move_of_the_host_A": 0.08, "guest_Bader_charge_e": -1.29, "levels": [], "segregation_energy_eV": -0.07}}, {"form": "in place of Si, on the plane (the roomiest site)", "such_places_per_nm2": 3.1, "r²SCAN": {"site_without_the_guest": {"neighbours": "4 Si at a mean 2.38 Å", "Voronoi_volume_A3": 21.9}, "guest_to_neighbours_A": {"Si": [2.4, 2.4, 2.53, 2.53]}, "guest_Voronoi_volume_A3": 23.8, "largest_move_of_the_host_A": 0.14, "guest_Bader_charge_e": -0.98, "cell_moment_muB": 0.27, "levels": [{"eV": 0.79, "filling": 0.6, "share_on_the_guest": 0.07, "share_within_3.2_A": 0.33}, {"eV": 0.85, "filling": 0.3, "share_on_the_guest": 0.06, "share_within_3.2_A": 0.28}], "segregation_energy_eV": 0.0}}, {"form": "in place of Si, 3.9 Å from the plane", "such_places_per_nm2": 6.19, "note": "An electron or hole lies mostly in the host's states.", "r²SCAN": {"site_without_the_guest": {"neighbours": "4 Si at a mean 2.37 Å", "Voronoi_volume_A3": 20.3}, "guest_to_neighbours_A": {"Si": [2.41, 2.42, 2.43, 2.49]}, "guest_Voronoi_volume_A3": 21.7, "largest_move_of_the_host_A": 0.09, "guest_Bader_charge_e": -1.12, "levels": [], "segregation_energy_eV": 0.0}}], "lowest_form": {"segregation_energy_eV": {"r²SCAN": -0.22, "HSE06": -0.24, "DD-PBE0": -0.22, "PBEsol": -0.2}, "agreement": "The methods agree on the sign. In r²SCAN, HSE06, DD-PBE0 and PBEsol the boundary binds the guest. They span 0.04 eV, or 17% of the largest."}, "structure": {"about": "The lowest form at the boundary, relaxed in r²SCAN, in Å, from the guest outwards. The boundary is normal to z.", "cell": [[5.774, 8.39, 0.0], [-5.774, 8.39, 0.0], [0.0, 0.0, 32.549]], "atoms": "As 0.00 0.00 0.00; Si 0.00 0.97 -2.14; Si -0.01 1.65 1.70; Si -1.99 -1.28 0.49; Si 2.00 -1.28 0.49; Si 0.00 -0.01 3.31; Si 0.00 -0.90 -3.53; Si 1.93 -1.25 2.85; Si -1.93 -1.25 2.85; Si 1.94 2.29 -2.25; Si -1.94 2.29 -2.25; Si 1.92 -3.12 -0.95; Si -1.92 -3.12 -0.95; Si -3.87 0.03 0.00; Si 3.87 0.03 0.00; Si 1.93 2.97 1.65; Si -1.94 2.97 1.65; Si 1.93 -2.21 -3.16; Si -1.93 -2.21 -3.16; Si 1.92 3.98 -0.54; Si -1.92 3.98 -0.54; Si 0.00 -4.42 -0.54; Si 3.85 0.95 -2.10; Si -3.86 0.95 -2.10; Si 3.85 1.64 1.66; Si -3.86 1.64 1.66; Si 3.85 0.01 3.30; Si -3.86 0.01 3.30; Si 3.85 -0.89 -3.53; Si -3.85 -0.89 -3.54; Si 0.00 5.28 -0.95; Si 0.00 0.94 5.41; Si 1.92 -3.13 4.25; Si -1.93 -3.13 4.25; Si 0.00 -5.41 1.66; Si 0.00 0.01 -5.69; Si -1.92 3.15 -4.45; Si 1.92 3.15 -4.45; Si 1.92 3.96 3.86; Si -1.92 3.96 3.86; Si 0.00 -4.43 3.86; Si 1.92 2.28 5.56; Si -1.93 2.28 5.56; Si 1.93 1.34 -5.98; Si -1.93 1.34 -5.98; Si 1.92 -3.93 -4.79; Si -1.93 -3.93 -4.79; Si 0.00 -6.10 -2.25; Si 0.00 4.46 -4.79; Si 3.85 0.94 5.40; Si -3.85 0.94 5.40; Si 0.00 5.27 4.25; Si 0.00 -5.24 -4.45; Si 3.85 0.00 -5.70; Si -3.85 0.00 -5.70; Si 0.00 -0.90 6.84; Si 0.00 6.18 -3.16; Si 1.93 -2.22 6.47; Si -1.93 -2.22 6.46; Si 0.00 7.13 0.48; Si 0.00 -1.72 -7.27; Si 0.00 7.13 2.84; Si -1.93 -3.06 -6.99; Si 1.93 -3.06 -6.99; Si 3.85 -0.90 6.84; Si -3.85 -0.90 6.84; Si 0.00 -6.11 5.56; Si 3.85 -1.72 -7.28; Si -3.85 -1.72 -7.27; Si 1.92 3.14 7.76; Si -1.93 3.14 7.76; Si 1.92 2.21 -8.18; Si -1.93 2.21 -8.18; Si 0.00 5.33 -6.99; Si 0.00 6.17 6.47; Si 0.00 0.00 9.00; Si 1.92 -3.93 8.09; Si -1.93 -3.93 8.09; Si 0.00 3.52 -8.52; Si 0.00 4.46 8.10; Si 0.00 -7.05 -5.98; Si 0.00 -5.25 7.76; Si 0.00 -0.82 -9.43; Si 1.92 1.33 9.29; Si -1.93 1.33 9.29; Si 3.85 0.00 9.00; Si -3.85 0.00 9.00; Si 1.92 -4.87 -8.52; Si -1.93 -4.87 -8.52; Si -1.93 0.49 -9.81; Si 1.92 0.49 -9.81; Si 3.85 -0.83 -9.44; Si -3.85 -0.83 -9.44; Si 0.00 -6.18 -8.18; Si 0.00 -1.73 10.58; Si 1.92 -3.06 10.29; Si -1.93 -3.06 10.29; Si 0.00 -2.66 -10.87; Si 3.85 -1.73 10.58; Si -3.85 -1.73 10.58; Si 0.00 4.39 -10.72; Si 0.00 5.33 10.29; Si -1.93 -4.00 -10.72; Si 1.92 -4.00 -10.72; Si 0.00 -7.06 9.29; Si 3.85 -2.66 -10.87; Si -3.85 -2.66 -10.87; Si 1.92 2.20 11.49; Si -1.93 2.20 11.49; Si -1.93 1.40 -12.02; Si 1.92 1.40 -12.02; Si 0.00 3.52 11.83; Si 0.00 -7.90 -9.81; Si 0.00 2.70 -12.42; Si 0.00 -0.83 12.74; Si 1.92 -4.87 11.82; Si -1.93 -4.87 11.82; Si 0.00 -6.18 11.49; Si 0.00 -1.73 -12.97; Si 1.92 0.49 13.12; Si -1.93 0.49 13.12; Si 3.85 2.70 -12.42; Si -3.85 2.70 -12.42; Si 3.85 -0.83 12.74; Si -3.85 -0.83 12.74; Si 1.92 -0.46 -13.43; Si -1.93 -0.46 -13.43; Si 3.85 -1.73 -12.97; Si -3.85 -1.73 -12.97; Si 0.00 -6.99 -12.02; Si 0.00 -2.67 14.18; Si 0.00 4.39 14.02; Si 1.92 -4.00 14.02; Si -1.93 -4.00 14.02; Si 3.85 -2.67 14.18; Si -3.85 -2.67 14.18; Si 0.00 -3.36 -14.62; Si 0.00 3.69 -14.62; Si 0.00 -7.90 13.12; Si 1.92 -4.70 -14.62; Si -1.93 -4.70 -14.62; Si 1.92 1.40 15.33; Si -1.93 1.40 15.33; Si 1.92 5.03 -14.62; Si -1.93 5.03 -14.62; Si 0.00 7.93 -13.43; Si 1.92 -0.46 -15.81; Si -1.93 -0.46 -15.81; Si 0.00 2.70 15.73; Si 0.00 -1.73 -16.27; Si 3.85 2.70 15.73; Si -3.85 2.70 15.73; Si 3.85 -1.73 -16.27; Si -3.85 -1.73 -16.27; Si 0.00 -6.99 15.33; Si 0.00 7.93 -15.81"}, "notes_on_the_results": {"doubts": ["In r²SCAN, in the perfect crystal, an electron or hole lies mostly in the host's states and not at the guest, so the energy depends on the cell's size and k-points.", "In r²SCAN, HSE06, DD-PBE0 and PBEsol, in a grain's middle and at the boundary, an electron or hole lies mostly in the host's states and not at the guest, so the energy depends on the cell's size and k-points.", "In DD-PBE0, in a grain's middle and at the boundary, the program questioned a state or an energy (uneven_filling)."]}, "run_times": ["relaxations with the learned potential PET-MAD, which propose the guest's sites, 2 runs (156 to 216 atoms): 84 to 86 s each on 16 vCPUs (AMD EPYC).", "r²SCAN relaxation, 26 runs (156 to 216 atoms): 63 to 1,708 s each on 8 vCPUs (AMD EPYC).", "r²SCAN relaxation, in which at least one calculation stopped for want of memory, 4 runs: 156 to 202 s each on 8 vCPUs (AMD EPYC).", "r²SCAN relaxation, 2 runs (216 atoms): 19 to 31 s each on one H100.", "r²SCAN relaxation, 2 runs (216 atoms): 27 to 28 s each on one H200.", "r²SCAN single point, with a search for lower electronic states, in the DFT code, 2 runs (216 atoms): 13 to 22 s each on one H200.", "r²SCAN band edges of the perfect crystal (2 atoms): 3 s on 16 vCPUs (AMD EPYC).", "r²SCAN single point, with a search for lower electronic states, in the DFT code, 13 runs (156 atoms): 272 to 901 s each on 8 vCPUs (AMD EPYC).", "HSE06 stresses of the perfect crystal, for its lattice, in the DFT code (2 atoms): 7 s on 16 vCPUs (AMD EPYC).", "HSE06 single point, with a search for lower electronic states, in the DFT code, 3 runs (156 atoms): 18 to 31 s each on one H200.", "HSE06 band edges of the perfect crystal (2 atoms): 5 s on 16 vCPUs (AMD EPYC).", "r²SCAN electronic permittivity of the perfect crystal (2 atoms): 3 s on 16 vCPUs (AMD EPYC).", "DD-PBE0 stresses of the perfect crystal, for its lattice, in the DFT code (2 atoms): 12 s on 16 vCPUs (AMD EPYC).", "DD-PBE0 single point, with a search for lower electronic states, in the DFT code, 3 runs (156 atoms): 19 to 27 s each on one H200.", "DD-PBE0 band edges of the perfect crystal (2 atoms): 5 s on 16 vCPUs (AMD EPYC).", "PBEsol stresses of the perfect crystal, for its lattice, in the DFT code (2 atoms): 3 s on 16 vCPUs (AMD EPYC).", "PBEsol single point, with a search for lower electronic states, in the DFT code, 3 runs (156 atoms): 130 to 160 s each on 8 vCPUs (AMD EPYC).", "PBEsol band edges of the perfect crystal (2 atoms): 3 s on 16 vCPUs (AMD EPYC)."]}